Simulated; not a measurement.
{"formula": "C13H8AgF3N4O3S2", "space_group": "P-1", "property": "refractive index and optical absorption", "method": {"name": "r²SCAN+rVV10 by independent particles, moved to HSE06's gap, without excitons, local fields, phonons or spin–orbit coupling", "program": "dft", "known_error": "In our tests on 54 crystals with direct gaps over 1.2 eV, it missed the refractive index measured below the gap by 3% on average, while Abbe numbers were about a quarter too high, and absorption near the edge was often only half the measured."}, "notes": ["Local fields would lower the index and the absorption most for light polarised perpendicular to its chains.", "The onsets share the error of HSE06's gap. In our tests on 80 compounds of Cu or Ag, HSE06 missed the measured gap by 0.35 eV on average, and was usually too narrow.", "Coordinates of k are in the reciprocal axes of the conventional cell.", "The remaining notes are on the crystal's structure and ground state.", "r²SCAN+rVV10 puts Cu's and Ag's filled d levels too high, so such a compound's gap is typically 0.6 to 1.1 eV too narrow, and can close."], "caution": "Some of these results are doubtful; see the notes after them.", "values": {"refractive_index_at_long_wavelengths": 1.84, "electronic_permittivity": 3.39, "refractive_index_at_589_nm": 1.91, "refractive_index_at_589_nm_by_polarisation": {"at 28° from b": 1.59, "at 32° from c": 1.93, "at 34° from a": 2.18}, "birefringence_at_long_wavelengths": 0.484, "birefringence_at_589_nm": 0.583, "abbe_number": 13, "onset_of_direct_absorption_at_1_per_μm_eV": 2.86, "onset_above_band_gap_eV": 0.02, "onset_of_direct_absorption_at_10_per_μm_eV": 3.88, "direct_absorption_at_589_nm_per_μm": 0, "efficiency_of_an_ideal_solar_cell_0.5_μm_thick_by_direct_absorption_percent": 3.6}, "structure": {"cell": {"a": 6.378, "b": 10.561, "c": 11.235, "alpha": 83.86, "beta": 90.35, "gamma": 85.07}, "sites": [["Ag", "1a", 0, 0, 0], ["Ag", "1g", 0, 0.5, 0.5], ["C", "2i", 0.0931, 0.2794, 0.0857], ["C", "2i", 0.2196, 0.636, 0.8269], ["C", "2i", 0.2346, 0.091, 0.5802], ["C", "2i", 0.2689, 0.512, 0.2744], ["C", "2i", 0.2981, 0.2181, 0.0592], ["C", "2i", 0.386, 0.2355, 0.9455], ["C", "2i", 0.3903, 0.9148, 0.8767], ["C", "2i", 0.3944, 0.5987, 0.7521], ["C", "2i", 0.3968, 0.6461, 0.6313], ["C", "2i", 0.4144, 0.1408, 0.1493], ["C", "2i", 0.4164, 0.8242, 0.0728], ["C", "2i", 0.4308, 0.3875, 0.4361], ["C", "2i", 0.4345, 0.4829, 0.2004], ["O", "2i", 0.0283, 0.1186, 0.7767], ["O", "2i", 0.1322, 0.7777, 0.4111], ["O", "2i", 0.1747, 0.3068, 0.6739], ["N", "2i", 0.0318, 0.6476, 0.9917], ["N", "2i", 0.2083, 0.6, 0.9422], ["N", "2i", 0.2652, 0.4645, 0.3903], ["N", "2i", 0.3053, 0.8984, 0.9856], ["H", "2i", 0.1321, 0.5734, 0.2401], ["H", "2i", 0.27, 0.7096, 0.5879], ["H", "2i", 0.3011, 0.2926, 0.8719], ["H", "2i", 0.2963, 0.9761, 0.8099], ["H", "2i", 0.3426, 0.8135, 0.1596], ["H", "2i", 0.3551, 0.1221, 0.2391], ["H", "2i", 0.4264, 0.5208, 0.1069], ["H", "2i", 0.423, 0.3513, 0.5297], ["S", "2i", 0.0057, 0.7358, 0.7711], ["S", "2i", 0.0551, 0.1967, 0.6638], ["F", "2i", 0.1733, 0.9726, 0.588], ["F", "2i", 0.2393, 0.1356, 0.4641], ["F", "2i", 0.4319, 0.0837, 0.6242]], "relaxed_in": "r²SCAN+rVV10", "starting_structure": "a measured one from the Crystallography Open Database"}, "ground_state": {"method": "r²SCAN+rVV10", "program": "dft", "energy_above_hull_meV_per_atom": 316, "magnetic_order": "none"}, "notes_on_the_results": {"notes": ["Every transition is moved up by 1.09 eV, which makes the least direct gap 2.84 eV, as in HSE06. That is also its band gap, to within 0.02 eV.", "The transition across r²SCAN+rVV10's least direct gap, at the zone-boundary point k = (0, 0.5, 0.5), is weak: its Kane energy 2|p|²/m is 0.03 eV, as a mean over polarisations. The first transition at that point whose mean Kane energy is 1 eV or more lies 1.07 eV higher.", "Some polarisation reaches 1 per μm at 2.84 eV, but from 3.36 to 3.81 eV none does, and only at 3.95 eV do they all. The first polarisation lies at 31° from c and the last at 28° from c, 32° apart. In between, the strongest absorption falls back to 0.00 per μm, at 3.57 eV.", "Up to 10 eV, the mean ε₂, smoothed by 0.1 eV, has 5 peaks, of which the lowest in energy and the most prominent are 5.2 at 4.1 eV, 2.9 at 6.3 eV, 2.4 at 7.1 eV and 1.8 at 8.1 eV.", "Sunlight (AM1.5G) offers 2.9 mA/cm² above the band gap of 2.83 eV, of which a film 500 nm thick on a mirror, with no reflection at its front, absorbs 1.6. With only the radiative loss of a perfect absorber with that gap, a film's efficiency would be 3.6%.", "A weaker band lies below the main absorption, and the onset at 1 per μm may be either's.", "The remaining notes are on the crystal's structure and ground state.", "Its volume ends 6% smaller than in the measured structure from which it began. The calculation leaves out thermal and zero-point expansion."]}, "run_times": {"this_property": ["HSE06 single point with band energies (68 atoms, 12 k-points, bands at 4 k-points): 50 s on 32 vCPUs (AMD EPYC).", "r²SCAN+rVV10 single point with independent-particle optics (68 atoms, 24 k-points, 12-point k-mesh for the optics, 324 bands, k·p interpolation between the k-points): 60 s on 16 vCPUs (AMD EPYC).", "r²SCAN+rVV10 single point with independent-particle optics (68 atoms, 24 k-points, 1 k-point for the optics, 90 empty bands): 50 s on 16 vCPUs (AMD EPYC).", "Together these used 56 vCPU-minutes."]}}